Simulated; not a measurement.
{"formula": "CaLa5Te8", "space_group": "I-4", "property": "relaxed structure and formation energy", "method": {"name": "r²SCAN+rVV10", "program": "dft"}, "notes": ["A learned potential took the relaxation's first steps, and DFT finished it. No distortion of lower symmetry was looked for, except any that an order of spins or orbitals brings, so the crystal may be unstable against one.", "The values with spin–orbit coupling rest on a further run, with no atom moved. All the others leave it out.", "The hull is built from a list of measured and predicted phases of these elements, in the same method. Most of those were relaxed by a learned potential and then loosely by DFT, which in a few left the potential's cell as it was.", "The states at the Fermi level are averaged over about 0.1 eV.", "A label such as La1 counts that element's sites, in the structure's order.", "The formation energy is relative to fcc Ca, double hcp La and trigonal Te.", "Our list of phases has no other structure of this formula, so none was compared."], "values": {"formation_energy_eV_per_atom": -1.874, "energy_above_hull_meV_per_atom": 11, "cohesive_energy_eV_per_atom": 4.97, "band_gap_eV": 0.0, "states_at_fermi_level_per_eV_per_atom": 0.57, "unenhanced_sommerfeld_coefficient_mJ_per_K2_per_mol_of_atoms": 1.34, "density_g_per_cm3": 6.49, "volume_Å3_per_atom": 32.11, "magnetic_order": "none", "formation_energy_with_spin_orbit_eV_per_atom": -1.867, "band_gap_with_spin_orbit_eV": 0.0, "states_at_fermi_level_with_spin_orbit_per_eV_per_atom": 0.56, "dimensions_of_bonding": 3, "is_polar": false, "nearest_neighbours_Å": {"Ca–Te": 3.2, "La–Te": 3.25}, "neighbours": {"Ca": "8 Te (4 at 3.20 and 4 at 3.48 Å)", "La1": "8 Te (4 at 3.25 and 4 at 3.42 Å)", "La2": "8 Te at 3.25 to 3.47 Å", "Te1": "1 Ca at 3.20 Å and 5 La at 3.25 to 3.47 Å", "Te2": "5 La at 3.25 to 3.42 Å and 1 Ca at 3.48 Å"}, "lowest_mixture_of_other_formulas": [{"formula": "La2Te3", "space_group": "Pnma", "share_of_atoms": 0.714, "formation_energy_eV_per_atom": -1.885, "structure_is_by_analogy": true}, {"formula": "CaTe", "space_group": "Fm-3m", "share_of_atoms": 0.143, "formation_energy_eV_per_atom": -1.927, "structure_is_from": "the Materials Project"}, {"formula": "LaTe", "space_group": "Fm-3m", "share_of_atoms": 0.143, "formation_energy_eV_per_atom": -1.842, "structure_is_from": "the Materials Project"}], "energy_above_that_mixture_meV_per_atom": 11}, "structure": {"cell": {"a": 9.626, "c": 9.701}, "sites": [["Ca", "2a", 0, 0, 0], ["La", "2c", 0, 0.5, 0.25], ["La", "8g", 0.1246, 0.2503, 0.6286], ["Te", "8g", 0.0726, 0.3213, 0.9536], ["Te", "8g", 0.0765, 0.1758, 0.3045]], "relaxed_in": "r²SCAN+rVV10", "before_relaxation": {"source": "a calculated one from the Alexandria database", "space_group": "I-4", "cell": {"a": 9.657, "c": 9.733}, "sites": [["Ca", "2a", 0, 0, 0], ["La", "2c", 0, 0.5, 0.25], ["La", "8g", 0.1246, 0.2503, 0.6287], ["Te", "8g", 0.0732, 0.3228, 0.9541], ["Te", "8g", 0.0775, 0.1755, 0.3039]]}}, "notes_on_the_results": {"notes": ["Through its 8 Te, Ca shares faces with 8 La, edges with 4 La, and corners with 8 La. Through its 8 Te, La1 shares faces with 8 La, edges with 4 Ca, and corners with 8 La. Through its 8 Te, La2 shares faces with 2 Ca and 6 La, edges with 4 La, and corners with 2 Ca and 6 La.", "The relaxed crystal is itself among the listed phases, one from Alexandria.", "No lower state came from starting with parallel spins.", "Its Fermi level lies about 0.4 eV above a gap of about 1.5 eV, with 1 electron between them for every 14 atoms."], "on_the_method": {"known_error": "On compounds with a large volume per atom in our tests, it missed measured formation enthalpies by 0.06 eV per atom and volumes by 1.7% on average. Its competing phases and elements may have used any of our builds. Put on one zero, their energies agreed within 0.13 meV per atom in nine of ten, but about one magnetic run in fifty ended in another state."}}, "run_times": {"relaxation_and_ground_state": ["The learned potential PET-MAD, first guess at the structure, which DFT may not use (14 atoms): 10 s on 4 vCPUs (AMD EPYC).", "r²SCAN+rVV10 single point, 2 runs (14 atoms): 20 s (72 k-points, light settings) and 31 s (3×3×3 k-mesh, spin-polarised) on 4 vCPUs (AMD EPYC).", "r²SCAN+rVV10 single point, 3 runs (14 atoms): from 11 s (72 k-points, spin-polarised, light settings) to 20 s (192 k-points) on 16 vCPUs (AMD EPYC), summing to 44 s.", "r²SCAN+rVV10 relaxation (14 atoms, 96 k-points, 4 steps): 16 s on 16 vCPUs (AMD EPYC).", "r²SCAN+rVV10 single point with band energies (14 atoms, 96 k-points, bands at 89 k-points): 36 s on 16 vCPUs (AMD EPYC).", "r²SCAN+rVV10 single point with density of states (14 atoms, 45 k-points, 360-point k-mesh for the density of states): 18 s on 16 vCPUs (AMD EPYC).", "r²SCAN+rVV10+SOC single point with density of states (14 atoms, 45 k-points, 360-point k-mesh for the density of states): 83 s on 16 vCPUs (AMD EPYC).", "Together these used 57 vCPU-minutes."]}}